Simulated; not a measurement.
{"formula": "Mg(OH)2", "space_group": "P-3m1", "property": "the elastic constants, and the bulk, shear and Young's moduli", "method": {"name": "small strains, starting from the crystal as relaxed in LDA", "program": "our DFT code", "run_in": "LDA", "as_run": ["Our DFT code strained the relaxed crystal, in LDA."], "by_quantity": ["bulk modulus: LDA, Hill's mean"], "in_general": "The cell is strained slightly along each independent direction, its atoms are relaxed, and the elastic constants are read from the stresses, in the ground state's own method and magnetic order. The moduli are Hill's means for a dense polycrystal at 0 K. They say how a perfect crystal gives at first, and nothing of when it yields or breaks. Our DFT code, VASP or ABINIT gives the forces and stresses, and our own scripts fit the constants to them. Outside our DFT code they also relax the atoms, and they correct VASP's stress for its cutoff."}, "notes": ["Our DFT code strained the relaxed crystal, in LDA."], "values": {"bulk_modulus_in_GPa": 72, "shear_modulus_in_GPa": 51, "Young's_modulus_in_GPa": 124}, "structure": {"cell": {"a": 3.099, "c": 4.442}, "sites": [["Mg", "1a", 0, 0, 0], ["O", "2d", "1/3", "2/3", 0.2325], ["H", "2d", "1/3", "2/3", 0.4524]], "relaxed_in": "LDA", "starting_structure": "a measured one from the Crystallography Open Database"}, "notes_on_the_results": {"notes": ["Elastic constants in GPa (atoms relaxed under strains of about 1%, x along a and y in the plane of a and b): C₁₁ = 186, C₁₂ = 54.4, C₁₃ = 22.9, C₃₃ = 111, C₄₄ = 37.0, C₁₄ = −1.9.", "A polycrystal, by Hill's mean: bulk modulus 72.5 GPa, shear modulus 51.1 GPa, Young's modulus 124 GPa, Poisson's ratio 0.21."]}, "run_times": {"this_calculation": ["Our DFT code, LDA relaxation in a fixed cell for the elastic constants, 5 runs (5 atoms, 700 k-points): from 1 s (1 step) to 9 s (5 steps) on 4 vCPUs (Intel Xeon), summing to 36 s."]}}